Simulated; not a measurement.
{"formula": "Fe3Ga", "space_group": "I4/mmm", "property": "magnetocrystalline anisotropy and orbital moments", "method": {"name": "r²SCAN with spin–orbit coupling, in the projected form, by second variation, summed by tetrahedra", "program": "dft", "known_error": "On 20 ferromagnetic metals in our tests, given their measured structures and orders, it had the measured easy direction for 16 and the anisotropy constant within a factor of two for 10, but another order can reverse its sign. r²SCAN has no unique form for spins that can tilt. On 60 random magnets with small cells, in the DFT code but with smearing, older PAW data and coarser k-meshes, the spin–orbit part in its multicollinear form, which we trust less, differed from the projected form's by a median of 21%, and had the other sign for 6. In the projected form, second variation came within 10% of self-consistent runs for 56 of the 58 of those that had both."}, "notes": ["The anisotropy field is 2K/M, the magnetic hardness is √(K/μ₀M²), and the bound on the energy product is for a coercivity as large as that field.", "The anisotropy is for 0 K, and includes the dipolar energy. We haven't tested the orbital moments against measurements.", "An element's sites are numbered as they come in the structure.", "The remaining notes are on the crystal's structure and ground state.", "r²SCAN puts the magnetic metals Cr, Fe and Co too low in energy beside many of their compounds, so one that has been made can seem unstable, most of all where that element is among its competing phases.", "r²SCAN can give a metal moments that are too large, or that the real one lacks, and can choose the wrong order."], "structure": {"cell": {"a": 3.822, "c": 6.654}, "sites": [["Fe", "2a", 0, 0, 0], ["Fe", "4d", 0, 0.5, 0.25], ["Ga", "2b", 0, 0, 0.5]], "relaxed_in": "r²SCAN", "starting_structure": "a calculated one from the Open Quantum Materials Database"}, "values": {"anisotropy_constant_MJ_per_m3": 1.86, "anisotropy_energy_meV_per_magnetic_atom": 0.19, "easy_axis": "c", "direction_is_clear_of_the_k_point_error": true, "anisotropy_field_T": 2.6, "magnetic_hardness_parameter": 0.84, "bound_on_the_energy_product_kJ_per_m3": 653, "spin_magnetisation_T": 1.81, "orbital_moments_μB": {"spins along c": {"Fe1": 0.054, "Fe2": 0.073}, "spins along a": {"Fe1": 0.047, "Fe2": 0.06}}}, "ground_state": {"method": "r²SCAN", "program": "dft", "energy_above_hull_meV_per_atom": 40, "magnetic_order": "ferromagnetic"}, "notes_on_the_results": {"notes": ["Spin–orbit coupling is added to the collinear state by second variation. In r²SCAN the spin moments within atomic spheres are Fe1 2.63, Fe2 2.69, Ga −0.11 μB.", "The easy axis is c. Spins at right angles to it, along a, cost 0.188 meV per magnetic atom more, so K = 1.86 MJ/m³, to within about 0.02 from the k-points and how they are summed.", "In meV per magnetic atom, the energy along a less that along c is made of +0.188 from spin–orbit coupling in second variation with smearing, +0.002 from removing the smearing and −0.001 from the dipolar fields between the atoms (without a sample's shape). Half the change in each element's spin–orbit energy is Fe +0.188, Ga −0.001. That splits what two elements cause together equally between them, and would add up to the first part if second order were exact.", "Orbital moments are means over a site's atoms, projected on orthogonalised (Löwdin) atomic orbitals, in second variation, and positive where parallel to the atom's spin.", "The dipolar part is summed over the spin density of the run without spin–orbit coupling. It leaves out each atom's field on itself, taking an atom to be all the points that lie nearest to it.", "In its projected form, r²SCAN sees the spin density only along the direction that is being tested, so a tilt of the spins away from that direction has no exchange field.", "The finest k-mesh has 6,912 points. The directions' energies are summed on it by tetrahedra, which have no smearing but converge more slowly with the k-mesh. The density, the spin and orbital moments and the elements' shares have a Gaussian smearing of 0.1 eV. The PAW data and the cutoff, of 561 eV, are the defaults of the DFT code.", "The remaining notes are on the crystal's structure and ground state.", "The crystal lies 40 meV per atom above another structure of this formula, a measured one (COD 1525358) in space group Pm-3m."]}, "run_times": {"this_property": ["r²SCAN single point (4 atoms, 864 k-points, spin-polarised): 7 s on 4 vCPUs (Intel Xeon).", "NumPy and SciPy, dipolar sum over the spin density: 1 s on 4 vCPUs (Intel Xeon).", "r²SCAN single point with force-theorem magnetic anisotropy, continued from the converged state (4 atoms, 864 k-points, 6,912-point k-mesh for the non-self-consistent bands, spin-polarised): 53 s on 4 vCPUs (Intel Xeon).", "Together these used 4.1 vCPU-minutes."]}}